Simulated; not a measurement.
{"formula": "Ag2Au5Zn", "space_group": "I4/mmm", "property": "orbital make-up of the electronic states", "method": {"name": "r²SCAN, with Löwdin's projections of the states", "program": "our DFT code", "known_error": "In our tests on 61 crystals, our DFT code and VASP agreed within 0.05 eV on a centre and 1 point on a share nine times in ten, but another choice of orbitals often changes a share by 10 to 60% of itself, and typically moves a centre by 0.1 eV, or by 0.3 for an early metal's d and 0.7 for a metal's p."}, "notes": ["Our DFT code projects the states on free atoms' orbitals, made orthogonal by Löwdin's method, and our own script averages over energy, so counts and shares are approximate.", "A shell's centre is the mean energy of the middle 80% of its filled states, over all its element's atoms, and its marks are the means around their 10% and 90% points. Its count includes its share of the bonds, so a formally empty shell has one too.", "In our tests against measurement (in arXiv:1505.05245 and arXiv:2007.11150), r²SCAN put the d states of Zn and Cd 1.6 to 3.2 eV too high.", "Energies are from the Fermi level, and states are counted down to −12 eV, or −17 for Zn 3d. A shell may have gaps between its marks, so its centre is a mean and needn't be a level. Weight in a distant band can pull a mark far out, and the centre too.", "Densities of states are of both spins, and are converged to about 5%, except beside narrow peaks and in dips. Those at the Fermi level are averaged over about 0.1 eV, so beside a steep edge they take in its tail.", "These states are calculated without spin–orbit coupling, which would split Au 5d."], "caution": "Some of these results are doubtful; see the notes after them.", "structure": {"cell": {"a": 4.059, "c": 16.525}, "sites": [["Ag", "4e", 0, 0, 0.2482], ["Au", "2a", 0, 0, 0], ["Au", "8g", 0, 0.5, 0.122], ["Zn", "2b", 0, 0, 0.5]], "relaxed_in": "r²SCAN", "starting_structure": "a calculated one from the Alexandria database"}, "values": {"filled_shells": {"Ag 4d": {"electrons_per_atom": 9.9, "centre_eV": -4.6, "lower_mark_eV": -6.2, "upper_mark_eV": -3.0}, "Au 5d": {"electrons_per_atom": 9.8, "centre_eV": -4.57, "lower_mark_eV": -6.5, "upper_mark_eV": -2.7}, "Zn 3d": {"electrons_per_atom": 10.0, "centre_eV": -7.79, "lower_mark_eV": -8.0, "upper_mark_eV": -6.8}}, "states_at_the_fermi_level_per_eV_per_atom": 0.29, "mean_states_per_eV_per_atom_in_ranges_from_the_fermi_level": {"−1.5 to 0 eV": 0.27, "−0.3 to 0 eV": 0.28, "0 to 0.3 eV": 0.27, "0 to 1.5 eV": 0.26}, "shares_at_the_fermi_level_percent": {"Au 5d": 19, "Ag 4d": 4, "the rest": 77}, "states_at_the_fermi_level_per_eV_per_atom_of_its_element": {"Ag 4d": 0.043, "Au 5d": 0.09, "Zn 3d": 0.005}}, "ground_state": {"method": "r²SCAN", "program": "our DFT code", "energy_above_hull_meV_per_atom": 11, "magnetic_order": "none"}, "notes_on_the_results": {"notes": ["Within 1.5 eV of the Fermi level the density of states, per eV and atom and averaged over about 0.1 eV, is highest (0.33) at −1.45 eV. Within 1.5 eV of the Fermi level it is lowest (0.21) at +0.55 eV.", "The rest of the states lies in shells that aren't named, such as most elements' outer s, or in no orbital, as between the atoms. At the Fermi level it is so large that the named shells are a poor description. Most metals' empty p shells aren't projected on, so their neighbours' counts and shares take in part of that weight."]}, "run_times": {"this_property": ["Our DFT code, r²SCAN single point with density of states (8 atoms, 9×9×9 k-mesh, 17×17×17 k-mesh for the density of states): 24 s on 16 vCPUs (AMD EPYC)."]}}